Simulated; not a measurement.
{"formula": "ScAl", "space_group": "Pbam", "property": "electric field gradients and quadrupole couplings", "method": {"name": "r²SCAN", "program": "dft", "known_error": "In our tests on 74 crystals, 83 quadrupole couplings of various elements lay typically 10% from the measured ones, and within 25% four times in five, though small ones can be far off."}, "notes": ["The gradients are for atoms at rest. Vzz is the tensor's principal value of largest size. A coupling is the size of eQVzz/h, for the isotope's tabulated quadrupole moment Q (Stone, IAEA, INDC(NDS)-0833, 2021)."], "caution": "Some of these results are doubtful; see the notes after them.", "values": {"sites": {"Sc": {"Vzz_1e21_V_per_m2": 0.25, "asymmetry": 0.89, "isotope": "45Sc", "quadrupole_coupling_size_MHz": 1.35, "highest_NQR_line_MHz": 0.265}, "Al": {"Vzz_1e21_V_per_m2": 1.16, "asymmetry": 0.52, "Vzz_axis": "along c", "isotope": "27Al", "quadrupole_coupling_size_MHz": 4.1, "highest_NQR_line_MHz": 1.17}}}, "structure": {"cell": {"a": 5.035, "b": 9.896, "c": 3.116}, "sites": [["Sc", "4g", 0.1826, 0.1378, 0], ["Al", "4h", 0.1755, 0.395, 0.5]], "relaxed_in": "r²SCAN", "starting_structure": "a calculated one from the Open Quantum Materials Database"}, "ground_state": {"method": "r²SCAN", "program": "dft", "energy_above_hull_meV_per_atom": 0, "magnetic_order": "none"}, "notes_on_the_results": {"notes": ["By Löwdin's projections, Al's p orbital along the axis of Vzz holds 0.79 electrons, and the two across it 0.89 each on average. These counts move charge from anions to cations, so they compare only between sites with like neighbours, and to about 0.03 electron. In our tests an imbalance of under 0.2 electron followed the gradient poorly.", "At Sc, a coarser mesh of k-points may change the gradient by up to a quarter, or by 0.04 × 10²¹ V/m² where it is small.", "Where the asymmetry is near 1, Vzz's sign and axis say little."]}, "run_times": {"this_property": ["r²SCAN single point with electric field gradients, 2 runs (8 atoms): 7 s (1,200 k-points) and 14 s (2,508 k-points) on 16 vCPUs (AMD EPYC).", "r²SCAN single point (8 atoms, 576 k-points): 14 s on 4 vCPUs (AMD EPYC).", "Together these used 6.5 vCPU-minutes."]}}